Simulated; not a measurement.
{"formula": "BaGa2Sb2", "space_group": "Pnma", "property": "refractive index and optical absorption", "method": {"name": "r²SCAN+rVV10 by independent particles, moved to HSE06's gap, without excitons, local fields, phonons or spin–orbit coupling", "program": "dft", "known_error": "In our tests on 54 crystals with direct gaps over 1.2 eV, it missed the refractive index measured below the gap by 3% on average, while Abbe numbers were about a quarter too high, and absorption near the edge was often only half the measured."}, "notes": ["If p, d or f levels of Sb form a band edge, spin–orbit coupling mixes them, which can brighten a weak or forbidden transition, though not one that parity forbids, and can shrink the spread between polarisations.", "Coordinates of k are in the reciprocal axes of the conventional cell."], "caution": "Some of these results are doubtful; see the notes after them.", "values": {"refractive_index_at_long_wavelengths": 4.19, "electronic_permittivity": 17.6, "refractive_index_at_589_nm": 4.87, "refractive_index_at_589_nm_by_polarisation": {"along a": 5.08, "along b": 4.89, "along c": 4.63}, "birefringence_at_long_wavelengths": 0.204, "birefringence_at_589_nm": 0.445, "abbe_number": null, "onset_of_direct_absorption_at_1_per_μm_eV": 0.52, "onset_above_band_gap_eV": 0.09, "onset_of_direct_absorption_at_10_per_μm_eV": 1.48, "direct_absorption_at_589_nm_per_μm": 22, "efficiency_of_an_ideal_solar_cell_0.5_μm_thick_by_direct_absorption_percent": 11.0}, "structure": {"cell": {"a": 25.543, "b": 4.437, "c": 10.262}, "sites": [["Ba", "4c", 0.0382, 0.25, 0.2198], ["Ba", "4c", 0.2926, 0.25, 0.9492], ["Ga", "4c", 0.0349, 0.25, 0.6036], ["Ga", "4c", 0.0791, 0.25, 0.8214], ["Ga", "4c", 0.2848, 0.25, 0.2972], ["Ga", "4c", 0.3181, 0.25, 0.5314], ["Sb", "4c", 0.171, 0.25, 0.6995], ["Sb", "4c", 0.1857, 0.25, 0.1854], ["Sb", "4c", 0.4212, 0.25, 0.4725], ["Sb", "4c", 0.4302, 0.25, 0.9797]], "relaxed_in": "r²SCAN+rVV10", "starting_structure": "a measured one from the Crystallography Open Database"}, "ground_state": {"method": "r²SCAN+rVV10", "program": "dft", "energy_above_hull_meV_per_atom": 0, "magnetic_order": "none"}, "notes_on_the_results": {"notes": ["Every transition is moved up by 0.18 eV, which makes the least direct gap 0.51 eV, as in HSE06. The band gap in HSE06 is 0.43 eV, and without phonons nothing is absorbed between the two.", "The transition across r²SCAN+rVV10's least direct gap, at a point near k = (0, 0, 0.29), is weak: its Kane energy 2|p|²/m is 0.14 eV, as a mean over polarisations (0.43 along a, 0.00 along b and 0.00 along c). The first transition at that point whose mean Kane energy is 1 eV or more lies 0.48 eV higher.", "Some polarisation reaches 1 per μm at 0.51 eV, and at 0.63 eV all of them do, a spread of 0.12 eV. By axis, it is first reached at 0.51 eV along a, 0.63 eV along b and 0.58 eV along c.", "Up to 8 eV, the mean ε₂, smoothed, has a peak of 24 at 3.3 eV.", "Light of 589 nm lies above the direct gap, so the index there is the real part of a complex one, which we haven't tested and which can change fast with the wavelength. The mean index rises by 0.1972 from 656 to 486 nm, for an Abbe number of 19.6, which doesn't count, since the crystal absorbs at or near those wavelengths.", "Sunlight (AM1.5G) offers 66.8 mA/cm² above the band gap of 0.43 eV, of which a film 500 nm thick on a mirror, with no reflection at its front, absorbs 65.2 by direct transitions. With only the radiative loss of a perfect absorber with that gap, a film's efficiency would be 11.0%.", "The onsets share the error of HSE06's gap. In our tests on 27 semiconductors to which it gave under 1 eV, HSE06 missed the measured gap by 0.2 eV on average.", "The remaining notes are on the crystal's structure and ground state.", "Learned potentials relaxed some other structures of this formula and put them higher, and DFT didn't calculate them, so one may still be lower.", "The ground state's band edges weren't searched for again with spin–orbit coupling, so its gap with that may be too wide.", "In r²SCAN+rVV10, a gap as narrow as this crystal's is often half the real one, or less."]}, "run_times": {"this_property": ["HSE06 single point with band energies, 5 runs (40 atoms, 6 k-points): from 95 s (bands at 5 k-points) to 2.2 min (bands at 8 k-points) on 32 vCPUs (AMD EPYC), summing to 9.7 min.", "r²SCAN+rVV10 single point with independent-particle optics, 2 runs (40 atoms, 36 k-points): 1.9 min (1 k-point for the optics, 91 empty bands) and 65 min (244 empty bands) on 16 vCPUs (AMD EPYC).", "Together these used 23 vCPU-hours."]}}